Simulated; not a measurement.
{"formula": "KNaGdTaO5", "space_group": "P4/nmm", "property": "Mössbauer parameters", "of": {"nucleus": "155Gd"}, "method": {"name": "r²SCAN", "program": "dft", "known_error": "In our tests its isomer shifts missed 17 measured ones by 0.02 mm/s on average, of a range of 0.7."}, "notes": ["The parameters are for atoms at rest. Velocities are for the γ ray of 86.5 keV. The coupling is eQVzz, for the ground level's tabulated quadrupole moment Q of +1270 mb (Stone, IAEA, INDC(NDS)-0833, 2021).", "The isomer shift is against a source in SmPd₃, from the density at the nucleus by a straight line that is fitted to the measured shifts of 17 sites. Thirteen of those sites are in closely related silicides, and none is in an oxide. In our tests on three metals, Vzz was 0.4 to 1.6 times the measured one.", "Spin–orbit coupling is left out, which can move the gradients at and beside Gd and Ta. In our tests it moved some heavy elements' by next to nothing, and Bi's in Bi₂Se₃ by over half.", "The gradients are those of the magnetic state, whose order, uneven filling of the orbitals or slight distortion can give a site a gradient or an asymmetry that the structure's symmetry forbids.", "The remaining notes are on the crystal's structure and ground state.", "In a wide-gap oxide of Ti, V, Nb, Ta, Mo or W, the gap in r²SCAN is typically 0 to 15% below the measured edge of absorption, by our tests.", "r²SCAN can choose the wrong magnetic order, or give one to a crystal that really has none."], "caution": "The crystal's structure or ground state is in some doubt; see the notes after the results.", "structure": {"origin_choice": 2, "cell": {"a": 5.666, "c": 8.215}, "sites": [["K", "2a", 0.75, 0.25, 0], ["Na", "2c", 0.25, 0.25, 0.2413], ["Gd", "2b", 0.75, 0.25, 0.5], ["Ta", "2c", 0.25, 0.25, 0.7394], ["O", "2c", 0.25, 0.25, 0.9641], ["O", "8j", 0.018, 0.018, 0.6677]], "relaxed_in": "r²SCAN", "starting_structure": "a calculated one from the Materials Project"}, "values": {"sites": {"Gd": {"isomer_shift_mm_per_s": 0.6, "quadrupole_coupling_mm_per_s": 1.57, "Vzz_1e21_V_per_m2": 3.56, "asymmetry": 0, "Vzz_axis": "along c"}}}, "ground_state": {"method": "r²SCAN", "program": "dft", "energy_above_hull_meV_per_atom": 0, "magnetic_order": "ferromagnetic", "kind_of_order_is_decided_in_this_method": false}, "notes_on_the_results": {"notes": ["No hyperfine field is given, since in our tests at Eu and Gd its contact part was 3 to 8 times the whole measured field.", "The remaining notes are on the crystal's structure and ground state.", "The magnetic order is undecided, since the lowest states are too close to rank with confidence.", "The gap depends on the order: in r²SCAN and on the same k-points, another state, with opposed spins and no net moment, has a gap that is 0.31 eV wider."]}, "run_times": {"this_property": ["r²SCAN single point with electric field gradients (18 atoms, 150 k-points, spin-polarised): 45 s on 4 vCPUs (AMD EPYC)."]}}